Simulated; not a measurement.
{"formula": "MnNi3", "space_group": "R-3m", "property": "magnetocrystalline anisotropy and orbital moments", "method": {"name": "r²SCAN with spin–orbit coupling, in the projected form, by second variation, summed by tetrahedra", "program": "dft", "known_error": "On 20 ferromagnetic metals in our tests, given their measured structures and orders, it had the measured easy direction for 16 and the anisotropy constant within a factor of two for 10, but another order can reverse its sign. r²SCAN has no unique form for spins that can tilt. On 60 random magnets with small cells, in the DFT code but with smearing, older PAW data and coarser k-meshes, the spin–orbit part in its multicollinear form, which we trust less, differed from the projected form's by a median of 21%, and had the other sign for 6. In the projected form, second variation came within 10% of self-consistent runs for 56 of the 58 of those that had both."}, "notes": ["The anisotropy field is 2K/M, the magnetic hardness is √(K/μ₀M²), and the bound on the energy product is for a coercivity as large as that field.", "The anisotropy is for 0 K, and includes the dipolar energy. We haven't tested the orbital moments against measurements.", "An element's sites are numbered as they come in the structure.", "The remaining notes are on the crystal's structure and ground state.", "r²SCAN can give a metal moments that are too large, or that the real one lacks, and can choose the wrong order."], "values": {"anisotropy_constant_MJ_per_m3": 0.46, "anisotropy_energy_meV_per_magnetic_atom": 0.032, "easy_axis": "c", "direction_is_clear_of_the_k_point_error": true, "anisotropy_field_T": 0.78, "magnetic_hardness_parameter": 0.52, "bound_on_the_energy_product_kJ_per_m3": 430, "spin_magnetisation_T": 1.47, "orbital_moments_μB": {"spins along c": {"Mn1": 0.013, "Mn2": 0.013, "Ni1": 0.04, "Ni2": 0.04}, "spins along a": {"Mn1": 0.013, "Mn2": 0.013, "Ni1": 0.039, "Ni2": 0.038}}}, "measured": ["Measured on Ni3Mn (L1_2, Pm-3m): magnetic anisotropy constant 0.03 MJ/m³.", "Measured on Ni3Mn (Pm-3m): saturation magnetisation 1.13 T (aged for maximum atomic ordering, approximate value).", "Measured on Ni3Mn (L1_2, Pm-3m): saturation magnetisation 1 T."], "structure": {"cell": {"a": 5.021, "c": 18.431}, "sites": [["Mn", "3a", 0, 0, 0], ["Mn", "6c", 0, 0, 0.2205], ["Ni", "9e", 0.5, 0, 0], ["Ni", "18h", 0.1624, 0.8376, 0.5561]], "relaxed_in": "r²SCAN", "starting_structure": "a calculated one from the Alexandria database"}, "ground_state": {"method": "r²SCAN", "program": "dft", "energy_above_hull_meV_per_atom": 24, "magnetic_order": "ferromagnetic"}, "notes_on_the_results": {"notes": ["Spin–orbit coupling is added to the collinear state by second variation. In r²SCAN the spin moments within atomic spheres are Mn1 3.51, Mn2 3.54, Ni1 0.78, Ni2 0.78 μB. The magnetic atoms are taken to be those of Mn1, Mn2, Ni1 and Ni2.", "The easy axis is c. Spins at right angles to it, along a, cost 0.0319 meV per magnetic atom more, so K = 0.46 MJ/m³, to within about 0.02 from the k-points and how they are summed.", "In meV per magnetic atom, the energy along a less that along c is made of +0.0296 from spin–orbit coupling in second variation with smearing, +0.0021 from removing the smearing and +0.0002 from the dipolar fields between the atoms (without a sample's shape). Half the change in each element's spin–orbit energy is Mn +0.0047, Ni +0.0235. That splits what two elements cause together equally between them, and would add up to the first part if second order were exact.", "Orbital moments are means over a site's atoms, projected on orthogonalised (Löwdin) atomic orbitals, in second variation, and positive where parallel to the atom's spin.", "The dipolar part is summed over the spin density of the run without spin–orbit coupling. It leaves out each atom's field on itself, taking an atom to be all the points that lie nearest to it.", "In its projected form, r²SCAN sees the spin density only along the direction that is being tested, so a tilt of the spins away from that direction has no exchange field.", "The finest k-mesh has 2,560 points. The directions' energies are summed on it by tetrahedra, which have no smearing but converge more slowly with the k-mesh. The density, the spin and orbital moments and the elements' shares have a Gaussian smearing of 0.1 eV. The PAW data and the cutoff, of 528 eV, are the defaults of the DFT code.", "The remaining notes are on the crystal's structure and ground state.", "The crystal lies 24 meV per atom above another structure of this formula, a measured one (COD 1523338) in space group Pm-3m."]}, "run_times": {"this_property": ["r²SCAN single point (12 atoms, 320 k-points, spin-polarised): 24 s on 4 vCPUs (Intel Xeon).", "NumPy and SciPy, dipolar sum over the spin density: 4 s on 4 vCPUs (Intel Xeon).", "r²SCAN single point with force-theorem magnetic anisotropy, continued from the converged state (12 atoms, 320 k-points, 2,560-point k-mesh for the non-self-consistent bands, spin-polarised): 4.1 min on 4 vCPUs (Intel Xeon).", "Together these used 18 vCPU-minutes."]}}